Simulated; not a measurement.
{"series": "Capture at the (+2/+1) level of defects on a site of Si in β-Si₃N₄", "what_changes": "the atom that is put in", "about": "These values are gathered from the members' own records, and the series may have further members that aren't given here. A pair of members is compared in the methods that have both. The methods disagree on it if two put it in opposite orders, each by more than any stated margin, and it's otherwise too close to tell if one is within that margin. Signs are counted likewise. A percentage is null where the mean size is within the margin. Agreement between methods doesn't show that they're right.", "quantities": [{"quantity": "the level above the valence band, in eV", "methods_and_checks": ["DFT, in supercells of 120 to 224 sites, with the screened hybrid HSE06, r²SCAN with 1/ε∞ of exact exchange (DD-r²SCAN), the middle-range hybrid HISS and plain r²SCAN. Each has its own band edges and its own curves, along the line between the two charges' minima. A small v is a vacancy. HSE06's levels passed their lab check, missing 55 measured ones, mostly in Si, Ge and GaN, by 0.13 eV on average (10% of the gap), while HISS's and r²SCAN's failed it. HSE06's differences within a host missed by 0.14 eV, nearly their own mean size, its only three in oxides were about 0.4 eV too shallow, and no gate oxide or silicon nitride was checked."], "members": [{"member": "N_Si", "note": "Its own record has further notes. It's outside the gap in r²SCAN.", "HSE06": 0.39, "DD-r²SCAN": 1.05, "HISS": 0.84, "r²SCAN": -0.01}, {"member": "Tc_Si", "note": "It's outside the gap in r²SCAN.", "HSE06": 0.24, "HISS": 0.35, "r²SCAN": -0.13}, {"member": "Re_Si", "HSE06": 0.78, "DD-r²SCAN": 1.14, "HISS": 1.01, "r²SCAN": 0.34}, {"member": "Os_Si", "note": "Its own record has further notes. It's outside the gap in r²SCAN.", "HSE06": 0.17, "DD-r²SCAN": 0.64, "HISS": 0.4, "r²SCAN": -0.18}]}, {"quantity": "the mean of the two charges' relaxation energies, in eV", "methods_and_checks": ["DFT, in supercells of 120 to 224 sites, with the screened hybrid HSE06, r²SCAN with 1/ε∞ of exact exchange (DD-r²SCAN), the middle-range hybrid HISS and plain r²SCAN. Each has its own band edges and its own curves, along the line between the two charges' minima. A small v is a vacancy. These missed their lab check: 20 in HSE06, mostly in GaN, were too large by 0.17 eV on average (53% of their mean), as an offset and not a factor, though changes within a host were good to 28%."], "members": [{"member": "N_Si", "note": "Its own record has further notes. HSE06's, DD-r²SCAN's, HISS's and r²SCAN's rest on an extended curve.", "HSE06": 1.77, "DD-r²SCAN": 1.87, "HISS": 2.02}, {"member": "Tc_Si", "note": "r²SCAN's rests on an extended curve.", "HSE06": 0.7, "DD-r²SCAN": 0.73, "HISS": 0.77, "r²SCAN": 0.6}, {"member": "Re_Si", "HSE06": 0.79, "DD-r²SCAN": 0.81, "HISS": 0.86, "r²SCAN": 0.71}, {"member": "Os_Si", "note": "Its own record has further notes. r²SCAN's rests on an extended curve.", "HSE06": 0.54, "DD-r²SCAN": 0.58, "HISS": 0.61, "r²SCAN": 0.48}]}, {"quantity": "the classical barrier to capturing a hole, in eV, where the level is in the gap and the curves give one under 2.5", "methods_and_checks": ["DFT, in supercells of 120 to 224 sites, with the screened hybrid HSE06, r²SCAN with 1/ε∞ of exact exchange (DD-r²SCAN), the middle-range hybrid HISS and plain r²SCAN. Each has its own band edges and its own curves, along the line between the two charges' minima. A small v is a vacancy. These missed their lab check: half of 16 in HSE06 were 0.12 to 2.3 eV where the measured activation energy is under 0.09, so a high one doesn't show that the real capture is slow."], "members": [{"member": "N_Si", "note": "Its own record has further notes."}, {"member": "Tc_Si", "HSE06": 0.08, "DD-r²SCAN": 0.01, "HISS": 0.06}, {"member": "Re_Si", "HSE06": 0.0, "DD-r²SCAN": 0.04, "HISS": 0.01, "r²SCAN": 0.05}, {"member": "Os_Si", "note": "Its own record has further notes.", "HSE06": 0.06, "DD-r²SCAN": 0.0, "HISS": 0.02}]}]}